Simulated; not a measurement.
{"formula": "LaSc3Te6", "space_group": "P2_1/m", "property": "refractive index and optical absorption", "method": {"name": "r²SCAN with spin–orbit coupling, by independent particles, with the shift that would give HSE06's gap without the coupling, and without excitons, local fields or phonons", "program": "dft", "known_error": "In our tests it missed 15 measured gaps of compounds of Tl, Pb or Bi by 0.4 eV on average, mostly too low, and eight refractive indices were 4% too high."}, "notes": ["Each transition is smeared by 0.1 eV, which limits how well an onset is placed.", "The remaining notes are on the crystal's structure and ground state.", "The ground state's band edges weren't searched for again with spin–orbit coupling, so its gap with that may be too wide. The ground state's two gaps alone don't show whether spin–orbit coupling has inverted the bands."], "caution": "Some of these results are doubtful; see the notes after them.", "values": {"refractive_index_at_long_wavelengths": 3.54, "electronic_permittivity": 12.5, "refractive_index_at_589_nm": 4.01, "refractive_index_at_589_nm_by_polarisation": {"along b": 3.91, "at 47° from a": 3.92, "at 28° from c": 4.19}, "birefringence_at_long_wavelengths": 0.13, "birefringence_at_589_nm": 0.274, "abbe_number": null, "onset_of_direct_absorption_at_1_per_μm_eV": 0.42, "onset_above_band_gap_eV": 0.04, "onset_of_direct_absorption_at_10_per_μm_eV": 1.75, "direct_absorption_at_589_nm_per_μm": 21, "efficiency_of_an_ideal_solar_cell_0.5_μm_thick_by_direct_absorption_percent": 7.6}, "structure": {"cell": {"a": 12.098, "b": 4.25, "c": 12.357, "beta": 109.42}, "sites": [["La", "2e", 0.0519, 0.25, 0.2021], ["Sc", "2e", 0.1568, 0.25, 0.5864], ["Sc", "2e", 0.4434, 0.25, 0.3394], ["Sc", "2e", 0.68, 0.25, 0.001], ["Te", "2e", 0.1259, 0.25, 0.9681], ["Te", "2e", 0.3885, 0.25, 0.5574], ["Te", "2e", 0.4799, 0.25, 0.116], ["Te", "2e", 0.7264, 0.25, 0.77], ["Te", "2e", 0.7962, 0.25, 0.2514], ["Te", "2e", 0.9162, 0.25, 0.5868]], "relaxed_in": "r²SCAN+rVV10", "starting_structure": "a calculated one from the Alexandria database"}, "ground_state": {"method": "r²SCAN+rVV10", "program": "dft", "energy_above_hull_meV_per_atom": 32, "magnetic_order": "none"}, "notes_on_the_results": {"notes": ["Every transition is moved up by 0.23 eV, which without the coupling would make the least direct gap 0.49 eV, as in HSE06. The coupling narrows r²SCAN's least direct gap by 0.08 eV, to 0.18 eV, which the shift makes 0.41 eV. It narrows r²SCAN's band gap by 0.10 eV, and the same change turns the 0.49 eV in HSE06 into 0.38 eV.", "Some polarisation reaches 1 per μm at 0.41 eV, and at 0.93 eV all of them do, a spread of 0.52 eV. The first polarisation lies nearly perpendicular to the bc plane and the last at 3° from c, 84° apart. In between, the strongest absorption falls back to 1.1 per μm, at 0.78 eV.", "Up to 7 eV, the mean ε₂, smoothed by 0.1 eV, has peaks of 1.8 at 0.5 eV and 12 at 3.4 eV.", "Light of 589 nm lies above the direct gap, so the index there is the real part of a complex one, which we haven't tested and which can change fast with the wavelength. The mean index doesn't rise from 656 nm to 486, where it is 3.98 and 3.75, so it has no Abbe number.", "Sunlight (AM1.5G) offers 67.1 mA/cm² above the band gap of 0.38 eV, of which a film 500 nm thick on a mirror, with no reflection at its front, absorbs 59.8. With only the radiative loss of a perfect absorber with that gap, a film's efficiency would be 7.6%. That is as uncertain as the absorption near the edge.", "Without the coupling, by the same functional and shift, absorption would reach 1 per μm at 1.01 eV, which is 0.52 eV above its band gap of 0.49 eV; at 589 nm the absorption would be 21 per μm and the index 4.15; a film's efficiency would be 11.4%.", "The shift exceeds the unshifted direct gap with the coupling, so the strength of the absorption near the edge is uncertain. r²SCAN misplaces the f levels of La, so the transitions from or to them are unreliable.", "The onsets share the error of HSE06's gap. In our tests on 27 semiconductors to which it gave under 1 eV, HSE06 missed the measured gap by 0.2 eV on average.", "The remaining notes are on the crystal's structure and ground state.", "In r²SCAN+rVV10, a gap as narrow as this crystal's is often half the real one, or less."]}, "run_times": {"this_property": ["r²SCAN single point (20 atoms, 18 k-points): 20 s on 4 vCPUs (AMD EPYC).", "r²SCAN single point (20 atoms, 81 k-points): 21 s on 16 vCPUs (AMD EPYC).", "r²SCAN single point with band energies, 3 runs (20 atoms, 48 k-points): from 7 s (bands at 15 k-points) to 32 s (bands at 81 k-points) on 16 vCPUs (AMD EPYC), summing to 53 s.", "HSE06 single point with band energies, 2 runs (20 atoms, 30 k-points, bands at 5 k-points): 42 to 48 s each on 32 vCPUs (AMD EPYC).", "r²SCAN+SOC single point with band energies (20 atoms, 32 k-points, with a search for the band edges over many further k-points): 55 s on 16 vCPUs (Intel Xeon).", "r²SCAN+SOC ground state and band symmetries (20 atoms, 24 k-points): 7.8 min on 16 vCPUs (AMD EPYC).", "r²SCAN+SOC single point with independent-particle optics (20 atoms, 36 k-points, 288-point k-mesh for the optics, 598 bands): 11 min on 16 vCPUs (AMD EPYC).", "r²SCAN single point with independent-particle optics, 2 runs (20 atoms, 299 bands): 74 s (56 k-points, 28-point k-mesh for the optics, k·p interpolation between the k-points) and 1.9 min (36 k-points, 288-point k-mesh for the optics) on 16 vCPUs (AMD EPYC).", "Together these used 7.2 vCPU-hours."]}}